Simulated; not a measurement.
{"formula": "BaP3", "space_group": "C2/m", "property": "point defect", "of": {"defect": "S on P's site", "site": ["P", "8j", 0.0839, 0.2669, 0.7095]}, "method": {"name": "r²SCAN+rVV10 supercell at one k-point, searched from several starting structures in PBEsol, corrected for its size, and set against HSE06's band edges", "program": "VASP 6.6.1, with our DFT code for the band edges and the permittivity, and pydefect 0.10.1 for the correction", "known_error": "Twenty donors' levels were 0.15 eV from measured ones on average, but the seven deeper than 0.1 eV were 0.4 off and the worst 1.4; formation energies were 0.5 eV off for Schottky and Frenkel pairs, nearly all in halides, and a like calculation of neutral oxygen vacancies was 0.8 eV off."}, "notes": ["Only the nearest neighbours are listed, so longer bonds may be left out."], "caution": "Some of these results are doubtful; see the notes after them.", "structure": {"cell": {"a": 11.673, "b": 7.664, "c": 4.764, "beta": 112.63}, "sites": [["Ba", "4i", 0.1729, 0, 0.3139], ["P", "4i", 0.4079, 0, 0.0194], ["P", "8j", 0.0839, 0.2669, 0.7095]], "relaxed_in": "r²SCAN+rVV10", "starting_structure": "a calculated one from the Materials Project"}, "values": {"host_band_gap_eV": 1.17, "stable_charges": [1, -1], "further_charges_may_be_stable": true, "transition_levels": [{"charges": "+1/-1", "above_valence_band_eV": 0.95, "below_conduction_band_eV": 0.22}], "formation_energy_with_fermi_level_at_valence_band_top_eV": {"+1": 0.75, "0": 1.72, "-1": 2.65}, "formation_energy_with_fermi_level_in_mid_gap_eV": 1.34, "growth_for_these_energies": {"favours_the_defect": "most", "chemical_potentials_from_elements_at_0_K_eV": {"S": -1.75, "P": -0.09}, "in_equilibrium_with": ["solid Ba₃P₁₄ from the Materials Project", "solid BaS from the Materials Project"]}, "capture_of_a_carrier": {"charge_before": -1, "captures": "hole", "zero_phonon_line_eV": 0.93, "relaxation_energy_eV": 0.27, "mean_phonon_energy_meV": 21, "huang_rhys_factor": 12.9, "classical_barrier_to_nonradiative_capture_eV": 0.4, "emission_peak_if_radiative_eV": 0.66, "emission_width_at_300_K_eV": 0.29}}, "ground_state": {"method": "r²SCAN+rVV10", "program": "our DFT code", "energy_above_hull_meV_per_atom": 0, "magnetic_order": "none"}, "notes_on_the_results": {"notes": ["Charges from +1 to −1 were calculated, in a supercell of 48 atoms whose images lie 9.5 Å apart. There, at one mean-value k-point, away from Γ, VASP relaxed ten defect structures with PBEsol, and then, with r²SCAN+rVV10, the best at each charge that the defect held. A relaxation stops, often at its first step in the second functional, once it is predicted to gain under 4 meV more in the first or 8 meV in the second, and that gain is counted. One that runs out of steps may have up to 50 meV left. The size correction (after Kumagai and Oba) uses a static permittivity of 12.2 to 15.1 by axis. Of two sites it is on the one that is lowest at a charge of +1, by 0.77 eV in PBEsol. Its other charges were started only there, and on another site its levels may differ.", "Aligned by the mean electrostatic potential, HSE06's valence-band top lies 0.28 eV below r²SCAN+rVV10's, and its conduction-band bottom 0.18 eV above r²SCAN+rVV10's, whose gap is 0.71 eV with the supercell's settings. Unless it is said below, a deep level stays put while those edges move, so its depth changes by that edge's shift.", "The level (+1/−1) takes more than one electron at once, but there the charge 0 lies 0.01 eV higher, so near that a negative U isn't shown.", "At a charge of +1, it has 2 P at 2.18 Å, where P had 2 P at 2.19 Å. At a charge of −1, it has 1 P at 2.13 Å, where P had 2 P at 2.19 Å, and lies 0.5 Å off the site.", "At a charge of −1 the defect can capture a hole from the valence-band top, which frees 0.93 eV. The atoms then move, by 3.7 amu^½ Å in mass-weighted distance, and give 0.27 eV to phonons, so the emission peaks at 0.66 eV. Of that relaxation, 0.06 eV is the correction for the cell's size, mostly for the ions' polarisation beyond it. The motion and its forces are only those within the cell. By the forces that set off that motion, the phonons' mean energy is 21 meV, and so the Huang–Rhys factor is 13. That makes the band 0.18 eV wide at half its height in the cold, and 0.29 eV at 300 K. The two states' parabolas cross 0.40 eV up, which is the classical barrier to capture without light. Any error in HSE06's gap passes into these energies. This capture is at the level (0/−1), 0.93 eV above the valence-band top and 0.23 eV below the conduction-band bottom. That isn't among the levels above, since the state at a charge of 0 misses being stable by 0.01 eV where it comes nearest. In that state, with one unpaired electron and 64% of the atoms' spin on one P and one S, it has 1 P at 2.13 Å, where P had 2 P at 2.19 Å. Stiff modes rule the phonons' mean energy, so the Huang–Rhys factor is a lower bound. In our tests in GaN, this method's emission peaks were 0.15 to 0.9 eV too low.", "The remaining notes are on the crystal's structure and ground state.", "At its size, the gap in r²SCAN+rVV10 is typically 20 to 40% too narrow, by our tests, and can be under half the real one."]}, "run_times": {"this_property": ["Our DFT code, r²SCAN single point, 2 runs (8 atoms): 3 s (45 k-points) and 5 s (192 k-points) on 4 vCPUs (AMD EPYC).", "Our DFT code, r²SCAN single point with band energies (8 atoms, 120 k-points, bands at 188 k-points): 5 s on 16 vCPUs (AMD EPYC).", "Our DFT code, r²SCAN single point with band energies, 4 runs (8 atoms): from 4 s (120 k-points, bands at 17 k-points) to 5 s (96 k-points, bands at 4 k-points) on 4 vCPUs (AMD EPYC), summing to 19 s.", "Our DFT code, HSE06 single point with band energies (8 atoms, 90 k-points, bands at 4 k-points): 1.9 min on 16 vCPUs (Intel Xeon).", "Our DFT code, r²SCAN DFPT Γ-point phonons, permittivity and Born charges with their ground state (8 atoms, 120 k-points, further k-points of its own for the field's response): 40 s on 16 vCPUs (Intel Xeon).", "pydefect, finite-size charge corrections, 13 runs: 2 to 3 s each on 4 vCPUs (AMD EPYC), summing to 35 s.", "Its runs, timed or not, include those on the perfect crystal, and any on an element, but not those behind its hull of competing phases."]}}